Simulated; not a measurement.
{"subject": "Diffusion of one In adatom at a B step (with a triangular microfacet) of Cu(111)", "series": ["Adatoms at a B step (with a triangular microfacet) of Cu(111), in which the adatom changes", "In adatoms at a B step (with a triangular microfacet) of metals' close-packed faces, in which the substrate's metal changes"], "substrate": "The cell has Cu₉₆ and one adatom, in 10.07 × 11.81 Å at 90°, and is 24.2 Å high. It was cut from the fcc crystal (a = 3.561 Å in r²SCAN+rVV10), with close-packed rows along x, and its lowest 48 atoms are held. The slab is the vicinal (3 3 2) face, whose straight steps have no kinks and lie only five or six rows apart. The clean slab was relaxed in each semilocal method, also from one random shake, which found nothing lower by over 0.02 eV. No other reconstruction was tried, whatever the real face does.", "method": {"r²SCAN+rVV10": "Plane-wave PAW in the DFT code, with a cutoff of 450 eV (the middle of a smooth one), 3 × 3 k-points centred on Γ, Gaussian smearing of 0.15 eV extrapolated to zero, and a dipole correction. Sites and saddles were run without spin, unless a test of each found a lower magnetic state. Each site and saddle is converged to 0.03 eV/Å on DFT's own forces, and each saddle's DFT curvature along its path is negative or nearly zero, unless a doubt says otherwise. Forces had an SCF tolerance of 1e-6 eV an atom, which is looser than the default. Each energy had the default, and the program's search for lower electronic states.", "PBEsol": "Converged in the same way at its own lattice constant (+0.1%), with a cutoff of 420 eV. Its points began at r²SCAN+rVV10's, and it had no search of its own for other sites or paths.", "RPBE": "Converged in the same way at its own lattice constant (+3.2%), with a cutoff of 420 eV. Its points began at r²SCAN+rVV10's, and it had no search of its own for other sites or paths.", "search": "The learned potential PET-MAD-S v1.6.0 and then PET-OMAD-S v1.0.0, corrected to this case's 34 r²SCAN+rVV10 points, proposed the structures. From 17 unlike places it found 6 sites and traced 5 paths between sites, and 3 exchanges with one surface atom, of which DFT followed the lowest if it came within about 0.6 eV of the hops. Every energy here is DFT's, but which sites a saddle joins, and the stability of each point in other directions, rest on that corrected potential.", "left_out": "The energies have no zero-point or thermal part, and no spin–orbit coupling. The cell is neutral, and the surface has no defects but those named."}, "known_errors": ["Against 5 measured barriers along steps, r²SCAN+rVV10's median error is 35% (0.27 eV), and against 10 measured Ehrlich–Schwoebel barriers it is 0.15 eV (120% of their mean size), with 0.68 eV the worst. PBEsol's are 39% and 136%, and RPBE's 30% and 98%. Always guessing the median measured value would err by 18% and 0.05 eV (44%), so both miss our marks. It was noticed afterwards that one measured descent probably counts from a trap at the step's brink. Counted so, r²SCAN+rVV10's median error falls to 0.10 eV (85%), which still misses. Real steps have kinks, at which descent can be easier. On flat faces, mostly of metals, r²SCAN+rVV10's barriers have a median error of 26% against 87 measurements, which misses our mark of 20%.", "Against 26 measured adsorption energies of metal atoms, nearly all on metals, r²SCAN+rVV10's median error is 26% (0.53 eV; always guessing the measured median gives 15%), and it binds too strongly in 21. That misses our mark of 10%.", "A harder search from other starts, begun on another potential, was made for 7 random cases of this sort (1 slower one had not ended, and may do worse). It changed none of 27 barriers by over 0.03 eV, and 1 more had a value in only one of the searches. Rearranged structures are only met by chance, and it met one over 0.1 eV below the usual search's lowest in none of those cases.", "In 4 random cases at steps, one more layer with a finer k-mesh and more vacuum changed barriers by a mean of 0.02 eV (4% of their mean size) and at most 0.05 eV, and adsorption energies by a mean of 0.01 eV (1% or less of their mean size) and at most 0.01 eV. It changed one case's Ehrlich–Schwoebel barriers by more, from +0.09 to -0.06 eV by a hop, and from -0.07 to -0.16 by exchange. Wider terraces weren't tried. "], "meanings": "An adsorption energy is from the clean slab and the free atom, and is negative where the atom binds. The terrace's hop runs along the step, between the first and second rows behind the edge's own. A barrier for descending counts from the lowest site at the brink, or from the terrace's if the brink has none. An Ehrlich–Schwoebel barrier is the descent's saddle less that of the terrace's hop. In an exchange the adatom takes the place of an atom of the edge, and pushes it out to the step's foot. Exchange on the terrace and along the foot isn't covered, though on some (100) faces it is the terrace's easier move.", "energies_eV": {"barrier for hopping on the terrace": {"r²SCAN+rVV10": 0.036, "PBEsol": 0.038, "RPBE": 0.027}, "barrier for hopping along the step's foot": {"r²SCAN+rVV10": 0.245, "PBEsol": 0.245, "RPBE": 0.175}, "barrier for descending by a hop": {"r²SCAN+rVV10": 0.307, "PBEsol": 0.31, "RPBE": 0.237}, "Ehrlich–Schwoebel barrier, by a hop": {"r²SCAN+rVV10": 0.281, "PBEsol": 0.273, "RPBE": 0.206}, "barrier for descending by exchange": {"r²SCAN+rVV10": 0.211, "PBEsol": 0.213, "RPBE": 0.233}, "Ehrlich–Schwoebel barrier, by exchange": {"r²SCAN+rVV10": 0.186, "PBEsol": 0.176, "RPBE": 0.202}, "energy at the step's foot, from the terrace": {"r²SCAN+rVV10": -0.605, "PBEsol": -0.595, "RPBE": -0.383}, "adsorption energy at the step's foot": {"r²SCAN+rVV10": -3.503, "PBEsol": -3.501, "RPBE": -2.54}}, "agreement_between_methods": ["The barrier for hopping along the step's foot spans 0.070 eV among these 3 methods, or 32% of their mean size.", "The adsorption energy at the step's foot spans 0.963 eV among these 3 methods, or 30% of their mean size.", "Of descent by a hop and descent by exchange, descent by exchange is lower in r²SCAN+rVV10 and PBEsol, while the two lie within 0.02 eV in RPBE.", "They agree on the sign of each energy that more than one of them gives."], "rates_per_second": {"about": "At 25, 100, 250 and 400 °C, for crossing one copy of that saddle from the site that its barrier counts from, by transition-state theory with no tunnelling or recrossing. Every method takes r²SCAN+rVV10's prefactors, which treat the adatom alone, on a held slab, as a quantum harmonic oscillator. The prefactors haven't been checked against measurements, and an error of 0.1 eV in a barrier changes a rate 49-fold at 25 °C and 5.6-fold at 400 °C.", "hopping on the terrace": {"prefactor": "9.0e11, 9.0e11, 9.0e11, 9.0e11 (from vibrations of 1.1, 1.2 and 3.1 THz at the site, and 1.5 and 3.1 THz across the saddle)", "note": "The barrier is under 3 kT from 25 °C in r²SCAN+rVV10, PBEsol and RPBE. The motion is then no longer by separate hops, and the rate is only a scale.", "r²SCAN+rVV10": "2.2e11, 2.9e11, 4.0e11, 4.8e11", "PBEsol": "2.1e11, 2.8e11, 3.9e11, 4.7e11", "RPBE": "3.1e11, 3.9e11, 4.9e11, 5.6e11", "fastest_over_slowest": "1.5, 1.4, 1.3, 1.2"}, "hopping along the step's foot": {"prefactor": "1.7e12, 1.7e12, 1.7e12, 1.7e12 (from vibrations of 1.7, 2.9 and 3.1 THz at the site, and 2.9 and 3.3 THz across the saddle)", "r²SCAN+rVV10": "1.2e8, 8.2e8, 7.3e9, 2.4e10", "PBEsol": "1.2e8, 8.2e8, 7.3e9, 2.4e10", "RPBE": "1.8e9, 7.2e9, 3.4e10, 8.1e10", "fastest_over_slowest": "15, 8.8, 4.7, 3.3"}, "descending by a hop": {"prefactor": "8.7e11, 8.7e11, 8.7e11, 8.7e11 (from vibrations of 1.0, 1.3 and 3.1 THz at the site, and 1.5 and 3.2 THz across the saddle)", "r²SCAN+rVV10": "5.6e6, 6.2e7, 9.6e8, 4.4e9", "PBEsol": "5.0e6, 5.6e7, 9.0e8, 4.1e9", "RPBE": "8.6e7, 5.5e8, 4.5e9, 1.5e10", "fastest_over_slowest": "17, 9.7, 5, 3.5"}, "descending by exchange": {"prefactor": "9.0e11, 9.0e11, 9.0e11, 9.0e11 (assumed to be that for hopping on the terrace, so these rates may be tenfold off or more)", "r²SCAN+rVV10": "2.4e8, 1.3e9, 8.3e9, 2.4e10", "PBEsol": "2.3e8, 1.2e9, 8.0e9, 2.3e10", "RPBE": "1.0e8, 6.4e8, 5.1e9, 1.6e10", "fastest_over_slowest": "2.4, 2, 1.6, 1.5"}}, "sites_and_saddles_in_r²SCAN+rVV10": {"terrace site": {"nearest_neighbours_A": "2 Cu at 2.65, 1 Cu at 2.67", "distance_beyond_the_edge's_row_A": -2.81, "height_over_the_edge's_row_A": 2.27, "most_displaced_atom_of_the_slab": "Cu, by 0.03 Å", "adatom's_Bader_charge_e": 0.39, "adatom's_Hirshfeld_moment_muB": 0.0, "change_in_the_work_function_eV": -0.29, "atoms_around_the_adatom_A": "In 0.00 0.00 0.00; Cu 1.28 1.07 -2.06; Cu -1.29 1.07 -2.06; Cu 0.00 -1.09 -2.44; Cu 0.00 3.15 -1.73; Cu 2.51 -1.08 -2.40; Cu -2.52 -1.07 -2.40"}, "saddle on the terrace": {"energy_over_the_terrace_site_eV": 0.036, "nearest_neighbours_A": "2 Cu at 2.60, 1 Cu at 3.03, 1 Cu at 3.10", "distance_beyond_the_edge's_row_A": -3.24, "height_over_the_edge's_row_A": 2.29, "most_displaced_atom_of_the_slab": "Cu, by 0.06 Å", "adatom's_Bader_charge_e": 0.4, "adatom's_Hirshfeld_moment_muB": 0.0, "change_in_the_work_function_eV": -0.29, "adatom's_rough_share_of_the_motion_along_the_path": 0.99, "atoms_around_the_adatom_A": "In 0.00 0.00 0.00; Cu 0.69 -0.68 -2.41; Cu -0.62 1.52 -2.02; Cu -1.84 -0.65 -2.32; Cu 1.91 1.46 -1.95; Cu -0.59 -2.79 -2.72; Cu -3.12 1.48 -1.98; Cu 3.19 -0.66 -2.35; Cu 0.67 3.59 -1.68"}, "site at the brink": {"energy_over_the_terrace_site_eV": 0.01, "nearest_neighbours_A": "1 Cu at 2.62, 1 Cu at 2.63, 1 Cu at 2.72", "distance_beyond_the_edge's_row_A": -1.52, "height_over_the_edge's_row_A": 2.25, "most_displaced_atom_of_the_slab": "Cu, by 0.04 Å", "adatom's_Bader_charge_e": 0.38, "adatom's_Hirshfeld_moment_muB": 0.0, "change_in_the_work_function_eV": -0.29, "atoms_around_the_adatom_A": "In 0.00 0.00 0.00; Cu 1.28 -0.24 -2.28; Cu -1.30 -0.24 -2.27; Cu -0.01 1.89 -1.95; Cu -0.01 -2.35 -2.60; Cu 2.50 1.88 -1.94; Cu -2.52 1.88 -1.94"}, "saddle of the descent by a hop": {"energy_over_the_terrace_site_eV": 0.317, "nearest_neighbours_A": "1 Cu at 2.58, 1 Cu at 2.59", "distance_beyond_the_edge's_row_A": 1.02, "height_over_the_edge's_row_A": 1.98, "most_displaced_atom_of_the_slab": "Cu, by 0.03 Å", "adatom's_Bader_charge_e": 0.41, "adatom's_Hirshfeld_moment_muB": 0.0, "change_in_the_work_function_eV": -0.39, "adatom's_rough_share_of_the_motion_along_the_path": 0.91, "atoms_around_the_adatom_A": "In 0.00 0.00 0.00; Cu 1.27 -0.67 -2.14; Cu -1.30 -0.66 -2.14; Cu -0.01 -2.77 -2.42; Cu -0.01 0.54 -3.88; Cu 3.76 -0.66 -2.11; Cu -3.78 -0.66 -2.11"}, "saddle of the descent by exchange": {"energy_over_the_terrace_site_eV": 0.221, "nearest_neighbours_A": "1 Cu at 2.53, 1 Cu at 2.60, 1 Cu at 2.61", "distance_beyond_the_edge's_row_A": -0.83, "height_over_the_edge's_row_A": 1.88, "most_displaced_atom_of_the_slab": "Cu, by 0.76 Å", "adatom's_Bader_charge_e": 0.32, "adatom's_Hirshfeld_moment_muB": 0.0, "change_in_the_work_function_eV": -0.24, "adatom's_rough_share_of_the_motion_along_the_path": 0.22, "atoms_around_the_adatom_A": "In 0.00 0.00 0.00; Cu -0.01 1.90 -1.67; Cu 1.28 -1.02 -2.03; Cu -1.29 -1.02 -2.03; Cu 2.42 1.14 -1.69; Cu -2.43 1.14 -1.69; Cu -0.01 0.20 -3.83; Cu -0.01 -3.12 -2.38"}, "site at the step's foot": {"energy_over_the_terrace_site_eV": -0.605, "nearest_neighbours_A": "1 Cu at 2.66, 1 Cu at 2.67, 1 Cu at 2.68, 1 Cu at 2.69, 1 Cu at 2.73", "distance_beyond_the_edge's_row_A": 2.35, "height_over_the_edge's_row_A": 0.26, "most_displaced_atom_of_the_slab": "Cu, by 0.10 Å", "adatom's_Bader_charge_e": 0.34, "adatom's_Hirshfeld_moment_muB": 0.0, "change_in_the_work_function_eV": -0.09, "atoms_around_the_adatom_A": "In 0.00 0.00 0.00; Cu 1.27 1.08 -2.08; Cu -1.29 1.07 -2.08; Cu 1.25 -2.29 -0.62; Cu -1.27 -2.28 -0.62; Cu -0.01 -1.12 -2.49; Cu -0.01 3.17 -1.67; Cu 2.51 -1.08 -2.40; Cu -2.53 -1.08 -2.40"}, "saddle along the step's foot": {"energy_over_the_terrace_site_eV": -0.36, "nearest_neighbours_A": "1 Cu at 2.52, 1 Cu at 2.53, 2 Cu at 3.01", "distance_beyond_the_edge's_row_A": 2.39, "height_over_the_edge's_row_A": 0.35, "most_displaced_atom_of_the_slab": "Cu, by 0.15 Å", "adatom's_Bader_charge_e": 0.38, "adatom's_Hirshfeld_moment_muB": 0.0, "change_in_the_work_function_eV": -0.11, "adatom's_rough_share_of_the_motion_along_the_path": 0.97, "atoms_around_the_adatom_A": "In 0.00 0.00 0.00; Cu 0.00 1.11 -2.26; Cu 0.00 -2.43 -0.70; Cu 1.25 -1.11 -2.51; Cu -1.25 -1.11 -2.51; Cu 2.51 1.02 -2.14; Cu -2.51 1.02 -2.14; Cu 2.49 -2.29 -0.73; Cu -2.49 -2.29 -0.73; Cu 1.27 3.15 -1.78; Cu -1.27 3.15 -1.78"}}, "clean_surface": {"work_function_eV": {"r²SCAN+rVV10": 4.74, "PBEsol": 4.77, "RPBE": 4.43}}, "free_atom": {"moment_muB": {"r²SCAN+rVV10": 1.0, "PBEsol": 1.0, "RPBE": 1.0}}, "run_times": ["r²SCAN+rVV10 relaxation of a bulk metal in the DFT code (1 atoms): 8 s on 8 vCPUs (AMD EPYC).", "r²SCAN+rVV10 relaxation of a clean slab (96 atoms): 491 s on 16 vCPUs (AMD EPYC).", "search for sites and paths on the learned potential PET-MAD-S v1.6.0 (97 atoms): 283 s on 8 vCPUs (AMD EPYC).", "r²SCAN+rVV10 single points that steer the search in the DFT code, 5 runs (97 atoms): 60 to 673 s each on 16 vCPUs (AMD EPYC, Intel Xeon).", "search for sites and paths on the learned potential PET-OMAD-S v1.0.0, corrected to the DFT points so far, 3 runs (97 atoms): 266 to 362 s each on 8 vCPUs (AMD EPYC, Intel Xeon).", "r²SCAN+rVV10 points that settle a minimum, and its search for lower states, in the DFT code, 5 runs (97 atoms): 580 to 2,597 s each on 16 vCPUs (AMD EPYC, Intel Xeon).", "r²SCAN+rVV10 points that settle a saddle, and its search for lower states, in the DFT code, 4 runs (97 atoms): 760 to 2,188 s each on 16 vCPUs (AMD EPYC, Intel Xeon).", "r²SCAN+rVV10 single point of a clean slab, with the search for lower states, in the DFT code (96 atoms): 538 s on 16 vCPUs (AMD EPYC).", "r²SCAN+rVV10 states of a free atom in the DFT code (1 atoms): 169 s on 8 vCPUs (AMD EPYC).", "r²SCAN+rVV10 single points for the adatom's vibrations in the DFT code, 6 runs (97 atoms): 266 to 891 s each on 16 vCPUs (AMD EPYC, AMD EPYC 9755, Intel Xeon).", "PBEsol relaxation of a bulk metal in the DFT code (1 atoms): 7 s on 8 vCPUs (AMD EPYC).", "PBEsol relaxation of a clean slab, 2 runs (96 atoms): 31 to 380 s each on 16 vCPUs (AMD EPYC).", "PBEsol single point of a clean slab, with the search for lower states, in the DFT code (96 atoms): 314 s on 16 vCPUs (AMD EPYC).", "PBEsol states of a free atom in the DFT code (1 atoms): 49 s on 8 vCPUs (AMD EPYC).", "PBEsol points that settle a minimum, and its search for lower states, in the DFT code, 3 runs (97 atoms): 612 to 1,207 s each on 16 vCPUs (Intel Xeon).", "PBEsol points that settle a saddle, and its search for lower states, in the DFT code, 4 runs (97 atoms): 522 to 1,270 s each on 16 vCPUs (AMD EPYC, Intel Xeon).", "RPBE relaxation of a bulk metal in the DFT code (1 atoms): 6 s on 8 vCPUs (AMD EPYC).", "RPBE relaxation of a clean slab, 2 runs (96 atoms): 41 to 372 s each on 16 vCPUs (AMD EPYC).", "RPBE single point of a clean slab, with the search for lower states, in the DFT code (96 atoms): 398 s on 16 vCPUs (AMD EPYC).", "RPBE states of a free atom in the DFT code (1 atoms): 86 s on 8 vCPUs (AMD EPYC).", "RPBE points that settle a minimum, and its search for lower states, in the DFT code, 3 runs (97 atoms): 361 to 583 s each on 16 vCPUs (AMD EPYC).", "RPBE points that settle a saddle, and its search for lower states, in the DFT code, 4 runs (97 atoms): 646 to 1,315 s each on 16 vCPUs (AMD EPYC, Intel Xeon)."]}